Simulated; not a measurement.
{"formula": "C13H11N3O2Os", "space_group": "P-1", "property": "orbital make-up of the electronic states", "method": {"name": "r²SCAN+rVV10, with Löwdin's projections of the states", "program": "our DFT code", "known_error": "In our tests on 61 crystals, our DFT code and VASP agreed within 0.05 eV on a centre and 1 point on a share nine times in ten, but another choice of orbitals often changes a share by 10 to 60% of itself, and typically moves a centre by 0.1 eV, or by 0.3 for an early metal's d and 0.7 for a metal's p."}, "notes": ["Our DFT code projects the states on free atoms' orbitals, made orthogonal by Löwdin's method, and our own script averages over energy, so counts and shares are approximate.", "A shell's centre is the mean energy of the middle 80% of its filled states, over all its element's atoms, and its marks are the means around their 10% and 90% points. Its count includes its share of the bonds, so a formally empty shell has one too.", "What a shell has below the lowest energy that is counted, as in the 2s bands of N, O and F, is left out, so its count can be short.", "Energies are from the valence-band top, and states are counted down to −12 eV. A shell may have gaps between its marks, so its centre is a mean and needn't be a level. Weight in a distant band can pull a mark far out, and the centre too.", "The shares of the highest filled and the lowest empty state are means over any states that are degenerate with them. Those within 0.3 eV can differ, since a flatter band nearby can outweigh that state.", "The rest of the states lies in shells that aren't named, such as most elements' outer s, or in no orbital, as between the atoms. Most metals' empty p shells aren't projected on, so their neighbours' counts and shares take in part of that weight.", "These states are calculated without spin–orbit coupling, which would split Os 5d.", "The remaining notes are on the crystal's structure and ground state.", "In a crystal of molecules, the gap in r²SCAN+rVV10 was typically 35 to 45% narrower than by G₀W₀ in our tests."], "values": {"filled_shells": {"Os 5d": {"electrons_per_atom": 6.5, "centre_eV": -3.01, "lower_mark_eV": -8.2, "upper_mark_eV": -1.0}, "C 2p": {"electrons_per_atom": 2.6, "centre_eV": -5.64, "lower_mark_eV": -9.3, "upper_mark_eV": -2.2}, "O 2p": {"electrons_per_atom": 4.5, "centre_eV": -6.59, "lower_mark_eV": -9.2, "upper_mark_eV": -3.1}, "N 2p": {"electrons_per_atom": 3.5, "centre_eV": -5.24, "lower_mark_eV": -9.7, "upper_mark_eV": -1.5}, "H 1s": {"electrons_per_atom": 0.6, "centre_eV": -6.15, "lower_mark_eV": -9.6, "upper_mark_eV": -3.8}}, "shares_within_0.3_eV_of_the_valence_band_top_percent": {"N 2p": 43, "C 2p": 29, "Os 5d": 19, "O 2p": 5, "H 1s": 1, "the rest": 3}, "shares_within_0.3_eV_of_the_conduction_band_bottom_percent": {"C 2p": 73, "N 2p": 18, "O 2p": 2, "Os 5d": 1, "the rest": 5}, "shares_of_the_highest_filled_state_percent": {"N 2p": 42, "C 2p": 29, "Os 5d": 20, "O 2p": 5, "H 1s": 1, "the rest": 3}, "shares_of_the_lowest_empty_state_percent": {"C 2p": 72, "N 2p": 19, "O 2p": 2, "Os 5d": 1, "the rest": 5}}, "structure": {"cell": {"a": 7.921, "b": 9.068, "c": 9.683, "alpha": 115.24, "beta": 96.84, "gamma": 103.94}, "sites": [["Os", "2i", 0.1625, 0.3091, 0.1298], ["C", "2i", 0.087, 0.4707, 0.2795], ["C", "2i", 0.1257, 0.8931, 0.2578], ["C", "2i", 0.1325, 0.986, 0.1721], ["C", "2i", 0.1637, 0.9763, 0.4196], ["C", "2i", 0.1798, 0.437, 0.023], ["C", "2i", 0.2042, 0.1552, 0.4987], ["C", "2i", 0.2051, 0.24, 0.4106], ["C", "2i", 0.2139, 0.9578, 0.9349], ["C", "2i", 0.2732, 0.8405, 0.8167], ["C", "2i", 0.3824, 0.1794, 0.8946], ["C", "2i", 0.3867, 0.8955, 0.739], ["C", "2i", 0.4337, 0.4562, 0.2618], ["C", "2i", 0.443, 0.0702, 0.7788], ["O", "2i", 0.0502, 0.5773, 0.3781], ["O", "2i", 0.2027, 0.5199, 0.9585], ["N", "2i", 0.1057, 0.8957, 0.0117], ["N", "2i", 0.1691, 0.1597, 0.251], ["N", "2i", 0.2677, 0.1267, 0.97], ["H", "2i", 0.0991, 0.7557, 0.1922], ["H", "2i", 0.163, 0.9036, 0.484], ["H", "2i", 0.2316, 0.2271, 0.6257], ["H", "2i", 0.2329, 0.7083, 0.7947], ["H", "2i", 0.2341, 0.3782, 0.4671], ["H", "2i", 0.4342, 0.805, 0.6504], ["H", "2i", 0.4247, 0.3158, 0.9303], ["H", "2i", 0.4594, 0.5953, 0.3161], ["H", "2i", 0.4683, 0.4263, 0.3576], ["H", "2i", 0.4671, 0.8794, 0.278], ["H", "2i", 0.4716, 0.5727, 0.8116]], "relaxed_in": "r²SCAN+rVV10", "starting_structure": "a measured one from the Crystallography Open Database"}, "ground_state": {"method": "r²SCAN+rVV10", "program": "our DFT code", "energy_above_hull_meV_per_atom": 217, "magnetic_order": "none"}, "run_times": {"this_property": ["Our DFT code, r²SCAN+rVV10 single point with density of states (60 atoms, 48 k-points, 392-point k-mesh for the density of states): 1.9 min on 16 vCPUs (AMD EPYC)."]}}